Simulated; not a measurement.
{"formula": "Ca2NbN3", "space_group": "C2/c", "property": "point defect", "of": {"defect": "Ca vacancy"}, "method": {"name": "r²SCAN supercell at one k-point, searched from several starting structures in PBEsol, corrected for its size, and set against HSE06's band edges", "program": "VASP 6.6.1, with our DFT code for the band edges and the permittivity, and pydefect 0.10.1 for the correction"}, "notes": ["Charges from +4 to −2 were calculated, in a supercell of 72 atoms whose images lie 10.3 Å apart. There, at one mean-value k-point, away from Γ, VASP relaxed 52 defect structures with PBEsol, and then, with r²SCAN, the best at each charge that the defect held. A relaxation stops, often at its first step in the second functional, once it is predicted to gain under 4 meV more in the first or 8 meV in the second, and that gain is counted. One that runs out of steps may have up to 50 meV left. The size correction (after Kumagai and Oba) uses a static permittivity taken as 12 to over 200 by axis. In our DFT code's perturbation theory with r²SCAN a polar vibration is too near zero in frequency to fix the permittivity, and that vibration is taken as real and very soft.", "At a charge of 0 or above, the vacancy's holes can bond the anions around it in many ways. So further starting structures brought those anions together, or moved one towards the empty site. The most promising new structures, if any, were also relaxed in r²SCAN, and count where it finds them clearly lower. A still lower one isn't ruled out.", "N₂ is taken as no richer than at 1000 K and 1 bar, and all else is at 0 K.", "The remaining notes are on the crystal's structure and ground state.", "The gap in r²SCAN is typically 20 to 30% too narrow, by our tests."], "caution": "The crystal's structure or ground state is in some doubt; see the notes after the results.", "values": {"host_band_gap_eV": 2.05, "stable_charges": null, "transition_levels": [{"charges": "+4/+2", "above_valence_band_eV": null, "below_conduction_band_eV": null}, {"charges": "+2/+1", "above_valence_band_eV": null, "below_conduction_band_eV": null}, {"charges": "+1/0", "above_valence_band_eV": null, "below_conduction_band_eV": null}, {"charges": "0/-2", "above_valence_band_eV": null, "below_conduction_band_eV": null}], "formation_energy_with_fermi_level_at_valence_band_top_eV": {"+4": 2.59, "+2": null, "+1": 3.41, "0": null, "-2": 4.38}, "formation_energy_with_fermi_level_in_mid_gap_eV": 2.34, "growth_for_these_energies": {"favours_the_defect": "most", "chemical_potentials_from_elements_at_0_K_eV": {"Ca": -1.83}, "in_equilibrium_with": ["N₂ gas at 1000 K and 1 bar", "solid NbN from the Materials Project"]}, "opposite_growth": {"chemical_potentials_from_elements_at_0_K_eV": {"Ca": -0.12}, "in_equilibrium_with": ["solid Nb₂N from the Materials Project", "solid Ca₄NbN₄ (structure by analogy)"], "adds_to_formation_energy_eV": 1.72}, "unpaired_electrons": {"+4": 0, "+2": 0, "+1": 1, "0": 0, "-2": 0}}, "structure": {"cell": {"a": 10.343, "b": 6.724, "c": 5.949, "beta": 116.94}, "sites": [["Ca", "8f", 0.1672, 0.0837, 0.0798], ["Nb", "4e", 0, 0.4195, 0.25], ["N", "4e", 0, 0.1332, 0.25], ["N", "8f", 0.1416, 0.4385, 0.0617]], "relaxed_in": "r²SCAN", "starting_structure": "a guess, made by putting other elements into another crystal's structure, and relaxing or resizing it with learned potentials"}, "ground_state": {"method": "r²SCAN", "program": "our DFT code", "energy_above_hull_meV_per_atom": 17, "magnetic_order": "none"}, "notes_on_the_results": {"notes": ["Aligned by the mean electrostatic potential, HSE06's valence-band top lies 0.40 eV below r²SCAN's, and its conduction-band bottom 0.29 eV above r²SCAN's, whose gap is 1.36 eV with the supercell's settings. Unless it is said below, a deep level stays put while those edges move, so its depth changes by that edge's shift.", "At a charge of −2, its 5 nearest N (at first 2.36 to 2.48 Å away) move by 0.1 to 0.3 Å outwards. At a charge of +1, with one unpaired electron and 77% of the atoms' spin on two N, one N atom nearby moves 1.4 Å towards the site, and then has 1 N at 1.36 Å. At a charge of +4, one N atom nearby moves 2.0 Å towards the site, and then has 2 N at 1.30 to 1.35 Å.", "The following capture's numbers are only for information, and aren't settled, since the energy of one of its two charges isn't. At a charge of +1 the defect can capture an electron from the conduction-band bottom, which frees 1.28 eV. The atoms then move, by 1.5 amu^½ Å in mass-weighted distance, and give 0.64 eV to phonons, so the emission peaks at 0.64 eV. Of that relaxation, 0.25 eV is the correction for the cell's size, mostly for the ions' polarisation beyond it. The motion and its forces are only those within the cell. By the forces that set off that motion, the phonons' mean energy is 78 meV, and so the Huang–Rhys factor is 8.2. That makes the band 0.53 eV wide at half its height in the cold, and 0.55 eV at 300 K. The two states' parabolas cross 0.16 eV up, which is the classical barrier to capture without light. Any error in HSE06's gap passes into these energies. This capture is at the level (+1/0), 0.77 eV above the valence-band top and 1.28 eV below the conduction-band bottom. That isn't among the levels above, since the state at a charge of 0 misses being stable by 0.44 eV where it comes nearest. In that state, one N atom nearby moves 1.4 Å towards the site, and then has 1 N at 1.47 Å.", "These further numbers aren't settled. A state at a charge of +3 isn't counted, since this method can't put a further, loosely held hole on the same footing as the trapped first one. If it is counted, then by r²SCAN's own states, at +4, +3, +2, +1, 0 and −2, without the trapped one, (+4/+1) lies 0.27 eV above the valence-band top, and the metastable (+4/+3) lies 0.83 eV above the valence-band top.", "The closed shell at a charge of +2 came out unstable beside a stable open one, from whose structure it wasn't started. So a lower form or spin of it may have been missed, and its energy and levels aren't settled. The closed shell at a charge of 0 came out unstable beside a stable open one, from whose structure it wasn't started. So a lower form or spin of it may have been missed, and its energy and levels aren't settled. A charge of +3 may be stable too, since there is only a bound on its energy.", "These numbers aren't settled, and are only for information. The charges that came out stable are +4, +1 and −2. With the Fermi level at the valence-band top, the formation energy came out at 3.38 eV at a charge of +2 and 4.18 eV at 0. Counted from the valence-band top, the runs put the level (+4/+1) at 0.27 eV and the level (+1/−2) at 0.32 eV.", "With the Fermi level at the valence-band top, the formation energy is 4.36 eV at a charge of −1. By these runs that charge is never stable.", "Its structure at a charge of +2 isn't described here, and may differ by bonds that are broken or made. Only the nearest neighbours are listed, so longer bonds may be left out.", "The remaining notes are on the crystal's structure and ground state.", "The crystal lies 17 meV per atom above another structure of this formula, one from our own calculations in space group Cc."], "on_the_method": {"known_error": "This sort of defect wasn't checked systematically, but donors' levels deeper than 0.1 eV were 0.4 eV from measured ones on average, and anion vacancies' 0.6 eV; formation energies were 0.5 eV off for Schottky and Frenkel pairs, nearly all in halides, and a like calculation of neutral oxygen vacancies was 0.8 eV off."}}, "run_times": {"this_property": ["Our DFT code, r²SCAN single point (12 atoms, 48 k-points): 7 s on 4 vCPUs (Intel Xeon).", "Our DFT code, HSE06 single point with band energies (12 atoms, 80 k-points, bands at 1 k-point): 48 s on 16 vCPUs (Intel Xeon).", "Our DFT code, r²SCAN single point with band energies (12 atoms, 105 k-points, bands at 4 k-points): 13 s on 4 vCPUs (Intel Xeon).", "Our DFT code, r²SCAN DFPT Γ-point phonons, permittivity and Born charges with their ground state (12 atoms, 80 k-points, further k-points of its own for the field's response): 27 s on 16 vCPUs (AMD EPYC).", "Our DFT code, r²SCAN DFPT Γ-point phonons with their ground state (12 atoms, 7×7×7 k-mesh): 53 s on 16 vCPUs (AMD EPYC).", "pydefect, finite-size charge corrections, 57 runs: 3 to 16 s each on 4 vCPUs, summing to 4.5 min.", "Its runs, timed or not, include those on the perfect crystal, and any on an element, but not those behind its hull of competing phases."]}}